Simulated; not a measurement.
{"formula": "RbLiPuCl6", "space_group": "P-31c", "property": "relaxed structure and formation energy", "method": {"name": "r²SCAN+rVV10", "program": "dft", "known_error": "On compounds of Pa to Cm in our tests, with or without rVV10, it missed over 50 measured formation enthalpies by 0.07 to 0.08 eV per atom and 147 volumes by 2.2% on average."}, "notes": ["A learned potential took the relaxation's first steps, and DFT finished it. No distortion of lower symmetry was looked for, except any that an order of spins or orbitals brings, so the crystal may be unstable against one.", "The values with spin–orbit coupling rest on a further run, with no atom moved and the spins started along c. All the others leave it out. With Pa to Cm we haven't tested the coupling's effect on the formation energy against measurement, and it can differ much between functionals and between programs.", "The hull is built from a list of measured and predicted phases of these elements, in the same method. Most of those were relaxed by a learned potential and then loosely by DFT, which in a few left the potential's cell as it was.", "In our tests the cohesive energies of Th to Cm missed by up to 1 eV per atom.", "The density takes Pu's mass number as 244.", "The formation energy is relative to bcc Rb, bcc Li, distorted δ-Pu (not its usual form, antiferromagnetic in r²SCAN+rVV10, unlike the real metal) and Cl₂ molecules.", "Our list of phases has no other structure of this formula, so none was compared.", "A partly filled 5f shell has several states in r²SCAN, and a calculation can end in one that is up to 0.1 eV per atom above the lowest, with another gap and another ranking of the magnetic orders.", "The moments on plutonium are the spins alone, without the orbital moment, which opposes the spin and is usually as large or larger. The real moments on plutonium, and their order, may be quite different, or they may vanish.", "Plutonium has no stable isotope, so this crystal is radioactive.", "With spin–orbit coupling a gap in r²SCAN+rVV10 is usually too narrow, so it needn't be nearer the real one than the gap without.", "r²SCAN+rVV10 can choose the wrong magnetic order, or give one to a crystal that really has none."], "caution": "Some of these results are doubtful; see the notes after them.", "values": {"formation_energy_eV_per_atom": -2.189, "energy_above_hull_meV_per_atom": 27, "cohesive_energy_eV_per_atom": 3.75, "band_gap_eV": 1.3, "gap_is_direct": false, "least_direct_gap_eV": 1.32, "density_g_per_cm3": 3.3, "volume_Å3_per_atom": 30.67, "magnetic_order": "ferromagnetic", "kind_of_order_is_decided_in_this_method": false, "net_moment_μB_per_formula_unit": 4.0, "formation_energy_with_spin_orbit_eV_per_atom": -2.201, "band_gap_with_spin_orbit_eV": 1.09, "dimensions_of_bonding": 3, "is_polar": false, "nearest_neighbours_Å": {"Li–Cl": 2.56, "Pu–Cl": 2.6, "Rb–Cl": 3.23}, "neighbours": {"Rb": "6 Cl at 3.23 Å [RbCl₆ octahedron, angles 83 to 97°]", "Li": "6 Cl at 2.56 Å [LiCl₆ octahedron, angles 84 to 96°]", "Pu": "6 Cl at 2.60 Å [PuCl₆ octahedron, angles 82 to 96°]", "Cl": "1 Li at 2.56 Å, 1 Pu at 2.60 Å and 1 Rb at 3.23 Å"}, "shortest_distances_of_other_pairs_Å": {"Li–Pu": 3.87}, "lowest_mixture_of_other_formulas": [{"formula": "Rb2PuCl6", "space_group": "P6_3mc", "share_of_atoms": 0.5, "formation_energy_eV_per_atom": -2.293, "structure_is_from": "the Materials Project"}, {"formula": "PuCl4", "space_group": "C2/c", "share_of_atoms": 0.278, "formation_energy_eV_per_atom": -2.151, "structure_is_by_analogy": true}, {"formula": "LiCl", "space_group": "Fm-3m", "share_of_atoms": 0.222, "formation_energy_eV_per_atom": -2.126, "structure_is_from": "the Materials Project"}], "energy_above_that_mixture_meV_per_atom": 27}, "structure": {"cell": {"a": 6.701, "c": 14.197}, "sites": [["Rb", "2b", 0, 0, 0], ["Li", "2c", "1/3", "2/3", 0.25], ["Pu", "2d", "2/3", "1/3", 0.25], ["Cl", "12i", -0.0047, 0.3664, 0.6466]], "relaxed_in": "r²SCAN+rVV10", "before_relaxation": {"source": "a calculated one from the Alexandria database", "space_group": "P-31c", "cell": {"a": 6.799, "c": 14.786}, "sites": [["Rb", "2b", 0, 0, 0], ["Li", "2c", "1/3", "2/3", 0.25], ["Pu", "2d", "2/3", "1/3", 0.25], ["Cl", "12i", 0.0021, 0.3695, 0.6498]]}}, "notes_on_the_results": {"notes": ["Through its 6 Cl, Li shares edges with 3 Pu. Through its 6 Cl, Pu shares edges with 3 Li. That count leaves out Rb.", "The magnetic order is undecided, since the lowest states are too close to rank with confidence.", "A distortion to a lower symmetry strains the crystal by up to 1.3% and shifts atoms by up to 0.06 Å, which is averaged out in the structure that is given.", "The band gap is indirect, from Γ to M. Both edges of the gap belong to the majority spin. The least direct gap within one spin lies at Γ. r²SCAN puts the filled 5f levels of plutonium too high and the empty ones too low, so the real gap may be much wider than r²SCAN's, as it was by 1.5 to 2 eV in our tests of three dioxides.", "A run with spin–orbit coupling can settle in several states, so it was started both afresh and from the saved density of a run without the coupling. The two ended 2 meV per Pu atom apart, which is too close to rank. The values with the coupling are those of the start from the density, and the fresh start had a gap of 1.33 eV. These starts can't rule out a still lower state. Each run that read the density was on the DFT code, and its time includes a repeat of the run that saved it."]}, "run_times": {"relaxation_and_ground_state": ["The learned potential PET-OMat, first guess at the structure, which DFT may not use (18 atoms): 9 s on 4 vCPUs (AMD EPYC).", "r²SCAN+rVV10 single point, 18 runs (spin-polarised): from 26 s (18 atoms, 50 k-points, light settings) to 5.5 min (36 atoms, 40 k-points) on 16 vCPUs (Intel Xeon), summing to 33 min.", "r²SCAN+rVV10 relaxation, 2 runs (spin-polarised): 3.3 min (18 atoms, 48 k-points, 7 steps) and 7.7 min (36 atoms, 8 k-points, 8 steps) on 16 vCPUs (Intel Xeon).", "r²SCAN+rVV10 single point with band energies, 3 runs (18 atoms, spin-polarised): from 47 s (12 k-points, bands at 17 k-points) to 1.9 min (75 k-points, bands at 70 k-points) on 16 vCPUs (Intel Xeon), summing to 4.2 min.", "r²SCAN+rVV10+SOC single point with band energies (18 atoms, 12 k-points, bands at 17 k-points): 3.4 min on 16 vCPUs (Intel Xeon).", "r²SCAN+rVV10+SOC single point with band energies, 2 runs (18 atoms, 12 k-points): 28 min (bands at 17 k-points) and 65 min (with a search for the band edges over many further k-points) on 4 vCPUs (Intel Xeon).", "Together these used 20 vCPU-hours."]}}